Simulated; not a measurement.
{"formula": "AgCd2AlS4", "space_group": "I-42m", "property": "point defect", "of": {"defect": "Ag on Cd's site"}, "method": {"name": "HSE06 supercell at one k-point, with the atoms held where r²SCAN left them after a search in PBEsol, and corrected for its size", "program": "VASP 6.6.1, with our DFT code for the band gap and the permittivities, and pydefect 0.10.1 for the correction"}, "notes": ["Charges from +1 to −3 were calculated, in a supercell of 48 atoms whose images lie 10.7 Å apart. There, at one mean-value k-point, away from Γ, VASP relaxed 17 defect structures with PBEsol, and then, with r²SCAN, the best at each charge that the defect held. A relaxation stops, often at its first step in the second functional, once it is predicted to gain under 4 meV more in the first or 8 meV in the second, and that gain is counted. One that runs out of steps may have up to 50 meV left. The size correction (after Kumagai and Oba) uses a static permittivity of 8.3 to 8.6 by axis.", "Where Ag has a partly filled d or f shell, its levels are less sure, since its structures and spins come from semilocal functionals, and a hybrid too can misplace such a shell.", "Each charge's spin was chosen at a k-point that splits degenerate levels, and in PBEsol unless another came close there, so a higher one may be the true one. Only the nearest neighbours are listed, so longer bonds may be left out.", "The remaining notes are on the crystal's structure and ground state.", "r²SCAN puts Cu's and Ag's filled d levels too high, so such a compound's gap is typically 0.6 to 1.1 eV too narrow, and can close."], "caution": "Some of these results are doubtful; see the notes after them.", "structure": {"cell": {"a": 5.818, "c": 10.997}, "sites": [["Ag", "2a", 0, 0, 0], ["Cd", "4d", 0, 0.5, 0.25], ["Al", "2b", 0, 0, 0.5], ["S", "8i", 0.2271, 0.2271, 0.3843]], "relaxed_in": "r²SCAN", "starting_structure": "a calculated one, made by putting other elements into a structure from the Materials Project or the Crystallography Open Database and relaxing it with the learned potential PET-OMat"}, "values": {"host_band_gap_eV": 2.47, "stable_charges": [0, -1], "further_charges_may_be_stable": true, "transition_levels": [{"charges": "0/-1", "above_valence_band_eV": null, "below_conduction_band_eV": null}]}, "ground_state": {"method": "r²SCAN", "program": "our DFT code", "energy_above_hull_meV_per_atom": 0, "magnetic_order": "none"}, "notes_on_the_results": {"notes": ["VASP then ran HSE06 on three of the defect's structures and on the perfect cell, with the atoms held. Those are the states that were stable in r²SCAN or might become so, with any other spin that lay lowest in PBEsol but that neither of the two could hold, and the hybrid hasn't tested any other charge. The valence-band top is the perfect cell's highest level, moved by r²SCAN's step from its k-point to the true top, and the gap of 2.5 eV is HSE06's by our DFT code.", "A carrier that is widely spread in r²SCAN isn't shown to be localised in the hybrid. In so small a cell its exchange with itself and the size correction then make its level too deep, so that isn't settled. In our tests such acceptors came out 0.15 to 0.35 eV deeper than measured.", "A charge of +1 isn't counted, since its last carriers may belong to the host, and stay near the defect only in so small a cell. But it may be a real state of the defect.", "As the Fermi level rises through the gap, the defect's charge seems to go from +1 to 0, then −1. (+1/0) isn't settled, and came out 0.10 eV above the valence-band top and 2.37 eV below the conduction-band bottom. (0/−1) isn't settled, and came out 0.56 eV above the valence-band top and 1.92 eV below the conduction-band bottom.", "Counting from the valence-band top, the study from r²SCAN's energies, in the same gap, has (0/−1) not settled.", "At a charge of −1, it has 4 S at 2.55 Å, where Cd had 4 S at 2.54 Å. At a charge of 0, with one unpaired electron and 59% of the atoms' spin on two Ag and four S, it has 4 S at 2.52 Å, where Cd had 4 S at 2.54 Å. At a charge of +1, with two unpaired electrons, it has 4 S at 2.49 to 2.52 Å, where Cd had 4 S at 2.54 Å.", "At a charge of 0 the structure wasn't relaxed in the hybrid, and may spread the hole too far in so polar a crystal, so its level may be deeper.", "HSE06 often makes so wide a gap too narrow, by a few tenths of an eV or, in the widest, by over 2 eV, so levels may lie further from one edge or both than is given, and one just inside the true gap may be missed."], "on_the_method": {"known_error": "This sort of defect wasn't checked systematically, but donors' levels deeper than 0.1 eV were 0.3 eV from measured ones on average, and anion vacancies' 0.5 eV."}}, "run_times": {"this_property": ["Our DFT code, r²SCAN single point (8 atoms, 75 k-points): 7 s on 4 vCPUs (AMD EPYC).", "Our DFT code, HSE06 single point with band energies (8 atoms, 75 k-points, bands at 2 k-points): 58 s on 16 vCPUs (AMD EPYC).", "Our DFT code, r²SCAN single point with band energies (8 atoms, 5×5×5 k-mesh, bands at 4 k-points): 8 s on 4 vCPUs (AMD EPYC).", "Our DFT code, r²SCAN DFPT Γ-point phonons, permittivity and Born charges with their ground state (8 atoms, 75 k-points, further k-points of its own for the field's response): 75 s on 4 vCPUs (Intel Xeon 6975P-C).", "pydefect, finite-size charge corrections, 28 runs: 2 to 3 s each on 4 vCPUs (AMD EPYC), summing to 59 s.", "Its runs, timed or not, include those on the perfect crystal, and the semilocal search for the defect's structures."]}}